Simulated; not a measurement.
{"step": "CH3OH* → CH3* + OH*", "face": "RhAl(110)", "about": "Part of a network of reactions for the thermal atomic layer deposition of RhAl on itself. The slab was cut from the crystal at rev-vdW-DF2's lattice (a = 2.990 Å), and is 6.4 Å thick, with its lowest 50% of atoms held and Al and Rh outermost. In rev-vdW-DF2 it had the lowest surface energy of 8 endings of 5 low-index faces that aren't polar, each in its smallest cell, at chemical potentials midway between those of the film's equilibria with its two neighbouring solids. In rev-vdW-DF2's tests of this slab with Cl, CO and an adatom, a finer k-mesh than the energies' moved an energy of adsorption by up to 0.04 eV (2.3%), a wider cell (where the site was the same) by 0.009 eV (0.5%), and more held layers by 0.06 eV (3.7%), where the percentages are of those energies' mean size.", "method": "Plane-wave PAW DFT in our DFT code. rev-vdW-DF2 made the structures and vibrations, from starts that learned potentials proposed, and r²SCAN+rVV10, optB88-vdW and RPBE are single points on those structures. optB88-vdW is close kin to rev-vdW-DF2, so their agreement shows little, and RPBE has no dispersion, so it binds large fragments too weakly. A star marks what is adsorbed. Each fragment is alone in its cell on a clean face, where a film that grows is crowded and rough. Energies are electronic, with no zero-point energy unless they say so. The slab is Al32Rh32, with its lowest 32 atoms held, in a cell of 1.01 nm² by 22.5 Å, with a dipole correction. Its k-mesh is 2×2 shifted for structures and 3×3 for energies, which are extrapolated from a Gaussian smearing of 0.2 eV. Each energy had a search for lower electronic states. rev-vdW-DF2's also tested for a magnet, and the other methods have spin only where it found one. Wavenumbers are with the slab held still, so by the reduced mass the stretch of a bond to one of its atoms is too low, by up to about half where that atom is much the lighter. Reactants and products are each at their lowest found, and apart, from runs that aren't among those timed here. Free molecules and solids were relaxed in rev-vdW-DF2 too, in cells and meshes of their own, and each method has one cutoff for them and the slab. Atoms count as bonded within 1.22 times the sum of their covalent radii plus 0.1 Å, and hollows of different stacking aren't told apart.", "search": "The learned potential PET-MAD began 18 scans and 40 guesses with the bonds half made, and refined the lowest, which it also tried at 24 other places. Another learned potential climbed from 32 copies of the lowest tops. DFT tried 3 of the lowest paths, and a lower one may exist. Moves between sites and conformers are taken to be faster than the step. One calculator jumped between all these structures, which is the likely cause of any warning on its trajectory's energy.", "known_errors": ["Against 15 barriers of small molecules on Ru, Rh, Ir and NiAl, derived from measurements (three are those of functionals that match molecular beams, one of them RPBE), the mean absolute error was 0.41 eV (46% of the mean size) in rev-vdW-DF2, 0.50 (55%) in r²SCAN+rVV10, 0.35 (39%) in optB88-vdW and 0.16 (18%) in RPBE. On average rev-vdW-DF2 put the 7 from the gas 0.56 eV (77%) too low, the 5 splittings on the surface 0.29 eV (31%) too low and the 3 recombinations 0.28 eV (22%) too high. In rev-vdW-DF2, 29 differences between them of over 0.2 eV (0.87 on average) were 58% off, and 86% had the right sign. So rev-vdW-DF2 missed our pass mark (0.2 eV and 25%, with differences under 50% off and 85% right in sign). RPBE met it. Trends between faces are barely tested. No measured case had a halogen, a precursor or a large ligand, or was on Mo or a silicide.", "A random 162 steps were searched again on PET-MAD alone, about three times as hard and from another seed. In rev-vdW-DF2 its top was over 0.1 eV lower (about 14% of a typical barrier) in 24, and that much higher in 11. Only 10 of the lower ones were converged saddles that lead to the products, and those were at most 0.5 eV lower.", "As a test of the program alone, VASP made r²SCAN+rVV10 single points on the same structures for 1099 steps of smaller fragments without spin. Its barriers differed from our DFT code's by a mean 0.004 eV (0.6% of their mean size), and by at most 0.03."], "outcome": "The top is a saddle that was converged on DFT's forces, with a negative curvature along its mode. DFT relaxations from its two sides gave the structures before and after it. Those could stop at 0.05 eV/Å, so either may be a shelf and no true minimum.", "top_above_the_reactants_eV": {"rev-vdW-DF2": 1.43, "r²SCAN+rVV10": 1.48, "optB88-vdW": 1.42, "RPBE": 1.61, "range": "0.19 eV, 13% of their mean size (0.06 eV without RPBE)"}, "top_above_the_free_molecule_eV": {"rev-vdW-DF2": 0.72, "r²SCAN+rVV10": 0.7, "optB88-vdW": 0.67, "RPBE": 1.44, "range": "0.77 eV, 87% of their mean size (0.05 eV without RPBE)", "signs": "agree"}, "reaction_energy_eV": {"rev-vdW-DF2": -0.62, "r²SCAN+rVV10": -0.82, "optB88-vdW": -0.58, "RPBE": -0.28, "range": "0.54 eV, 94% of their mean size (0.24 eV without RPBE)", "signs": "agree"}, "rates": {"about": "By transition-state theory, at kT/h over the highest in free energy of the top and the two sides, with no tunnelling, diffusion or count of equivalent paths. Where two fragments meet, a constant is per site, and is to be multiplied by both coverages. The adsorbate's atoms vibrate harmonically on a rigid slab, with imaginary modes and those under 50 cm⁻¹ raised to that, which understates the entropy of what is loosely bound.", "°C": [200, 300, 400], "forward": {"rev-vdW-DF2_zero_point_change_to_the_top_eV": -0.16, "rev-vdW-DF2_prefactor_over_the_top_at_300_°C_per_s": "9.9e+12", "log10_rate_constant_per_s": {"rev-vdW-DF2": [-0.6, 1.9, 3.6], "r²SCAN+rVV10": [-1.1, 1.4, 3.2], "optB88-vdW": [-0.5, 1.9, 3.7], "RPBE": [-2.5, 0.3, 2.3], "range": [2.0, 1.6, 1.4], "range_without_RPBE": [0.6, 0.5, 0.5]}}, "backward": {"rev-vdW-DF2_zero_point_change_to_the_top_eV": -0.01, "rev-vdW-DF2_prefactor_over_the_top_at_300_°C_per_s": "8.3e+13", "log10_rate_constant_per_s": {"rev-vdW-DF2": [-7.8, -4.0, -1.3], "r²SCAN+rVV10": [-10.5, -6.2, -3.2], "optB88-vdW": [-7.3, -3.5, -0.9], "RPBE": [-6.1, -2.6, -0.1], "range": [4.4, 3.6, 3.1], "range_without_RPBE": [3.2, 2.7, 2.3]}}, "from_the_gas": {"about": "Of an ideal gas that is trapped at every collision, and then either leaves or takes this step, on 15 sites a nm².", "collisions_per_site_and_s_at_10_Pa": [14000.0, 13000.0, 12000.0], "log10_chance_per_collision": {"rev-vdW-DF2": [-9.7, -8.4, -7.4], "r²SCAN+rVV10": [-9.5, -8.2, -7.2], "optB88-vdW": [-9.2, -7.9, -7.0], "RPBE": [-17.3, -14.6, -12.7], "range": [8.1, 6.7, 5.7], "range_without_RPBE": [0.5, 0.5, 0.4]}}}, "in_rev-vdW-DF2": {"apart": {"CH3OH*": "O to 1 Al", "CH3*": "C to 1 Al and 2 Rh", "OH*": "O to 2 Al and 1 Rh"}, "along_the_path": {"before": {"eV_against_the_top_on_the_structures_mesh": -1.45, "parting_C1–O5_Å": 1.46, "bonded": "O to 1 Al"}, "top": {"eV_against_the_top_on_the_structures_mesh": 0.0, "parting_C1–O5_Å": 2.04, "bonded": "O to 1 Al"}, "after": {"eV_against_the_top_on_the_structures_mesh": -1.86, "parting_C1–O5_Å": 3.37, "bonded": "C to 1 Rh; O to 1 Al and 1 Rh"}}, "at_the_top": {"bonds_to_the_slab_Å": {"O5–Al(s)": [1.86]}, "own_bonds_Å": {"C1–H2": 1.09, "C1–H3": 1.11, "C1–H4": 1.09, "O5–H6": 0.99}, "bader_charge_e": -0.47, "bader_charges_e": {"C1": -0.0, "H2": 0.06, "H3": 0.05, "H4": 0.07, "O5": -1.18, "H6": 0.54}, "work_function_eV": {"clean": 5.05, "with_it": 4.32}, "largest_move_of_a_slab_atom_Å": 0.12, "wavenumbers_cm-1": "523i 47 70 128 146 157 416 565 622 713 771 990 1305 1355 2810 3081 3188 3459", "structure_Å": "C1 0.00 0.00 2.54; H2 -0.61 -0.73 3.07; H3 -0.59 0.76 1.98; H4 0.89 0.39 3.03; O5 1.07 -1.49 1.64; H6 1.12 -2.26 2.25; Al(s) 0.26 -1.84 0.00"}}, "notes": ["No barrier was sought between the gas and its adsorbed state."], "run_times": ["a search for a fragment's poses with the learned potential PET-MAD (70 atoms): 177 s on 16 vCPUs (Intel Xeon).", "a search for a step's saddles with the learned potential PET-MAD (70 atoms): 984 s on 16 vCPUs (AMD EPYC).", "rev-vdW-DF2 search for a saddle and its ends in our DFT code, with the learned potential PET-MAD choosing the steps, 2 runs (70 atoms): 377 to 463 s each on 16 vCPUs (AMD EPYC, Intel Xeon).", "rev-vdW-DF2 relaxation of a slab in our DFT code (64 atoms): 21 s on 16 vCPUs (AMD EPYC).", "rev-vdW-DF2 single point on a slab in our DFT code, with a search for lower electronic states, 3 runs (64 to 70 atoms): 12 to 142 s each on 16 vCPUs (AMD EPYC).", "r²SCAN+rVV10 single point on a slab in our DFT code, with a search for lower electronic states, 2 runs (64 to 70 atoms): 55 to 140 s each on 16 vCPUs (AMD EPYC, Intel Xeon).", "optB88-vdW single point on a slab in our DFT code, with a search for lower electronic states, 2 runs (64 to 70 atoms): 19 to 30 s each on 16 vCPUs (AMD EPYC).", "RPBE single point on a slab in our DFT code, with a search for lower electronic states, 2 runs (64 to 70 atoms): 16 to 25 s each on 16 vCPUs (AMD EPYC).", "searches for saddles and their ends with a learned potential, and not DFT (70 atoms): 18 s on one shared H100.", "rev-vdW-DF2 force constants of an adsorbate by finite differences in our DFT code (70 atoms): 312 s on 16 vCPUs (AMD EPYC)."]}